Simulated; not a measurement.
{"formula": "BaNb4O6", "space_group": "P4/mmm", "property": "dilute substitutional solute", "of": {"solute": "Cr"}, "method": {"name": "r²SCAN supercell, relaxed in a fixed cell and corrected for its strain", "program": "dft", "known_error": "In pure non-magnetic metals, plain r²SCAN missed 22 measured heats of solution by 0.13 eV on average and up to 0.5, 32 changes of volume by 0.6 Å³ and up to 3.8, with transition metals' the worst, and 18 bindings with a vacancy by 0.07 eV and up to 0.2, and all three heats at saturation were 0.3 to 0.7 eV too high; no compound was checked."}, "notes": ["One atom of Cr took the place of one of Nb or Ba or O in a supercell of 66 atoms that repeats every 9.4 Å, and the atoms were relaxed in the fixed cell. Each of six unlike sites was calculated.", "An element's sites are numbered in the order in which the structure lists them."], "structure": {"cell": {"a": 4.193, "c": 8.215}, "sites": [["Ba", "1a", 0, 0, 0], ["Nb", "2e", 0, 0.5, 0.5], ["Nb", "2h", 0.5, 0.5, 0.2536], ["O", "1b", 0, 0, 0.5], ["O", "1c", 0.5, 0.5, 0], ["O", "4i", 0, 0.5, 0.243]], "relaxed_in": "r²SCAN", "starting_structure": "a calculated one from the Materials Project"}, "values": {"replaces": "Nb", "site": ["Nb", "2e", 0, 0.5, 0.5], "heat_of_solution_from_its_element_eV": 0.77, "chemical_potential_of_the_replaced_atom_for_that_heat_from_its_element_eV": -0.21, "heat_of_solution_at_saturation_eV": 0.77, "change_of_volume_Å3_per_solute_atom": -5.9, "solute_moment_μB": 1.8}, "ground_state": {"method": "r²SCAN", "program": "dft", "energy_above_hull_meV_per_atom": 0, "magnetic_order": "none"}, "notes_on_the_results": {"notes": ["Its heat of solution on Nb1 is 0.77 eV, counted from antiferromagnetic bcc Cr (space group Im-3m). That is for the growth of the host that favours the solute most, with a chemical potential, counted from the element at 0 K, of −0.21 eV for Nb, in equilibrium with solid Ba₃Nb₁₆O₂₃ from the Materials Project and solid Ba₄Nb₁₄O₂₃ from the Materials Project. The heat would be 0.85 eV on Nb2, 2.74 eV on Ba, 4.20 eV on O1, 4.72 eV on O2 and 5.82 eV on O3, in the growth that favours each. So those differences needn't be site preferences. The Cr prefers the site of Nb1 to that of Ba by 1.97 eV where the host is grown poorest in Nb or Ba, and the site of Nb1 to that of Ba by 2.20 eV where it is poorest in O. None of the compounds of Cr that were calculated would form first in that growth, so the heat at saturation is the same. The higher the heat at saturation, the less dissolves. r²SCAN puts the magnetic metal Cr too low in energy beside many of its compounds, so a heat that is counted from it may be some tenths of an eV too high, above all where the solute loses its moment.", "With the Cr on Nb1, relaxing moves the nearest atoms: 4 O by 0.07 Å inwards on average. The Cr stays on the site, and as nearest neighbours has 4 O at 2.02 to 2.05 Å. By the cell's stress and the host's bulk modulus, each atom of Cr would shrink the crystal by 5.9 Å³, or 45% of a mean atom's volume. For the fixed cell's strain, 0.02 eV has been taken off its energy there. The Cr has a moment of 1.83 μB. A real solute's may fluctuate or be screened, which this calculation can't show, and its size and heat depend on it. The cell has a net moment of 1.03 μB, along the solute's. The host's largest moments, up to 0.13 μB, are on 4 Nb at 2.9 Å from the solute's site.", "On Nb2 the Cr would change the volume by −3.9 Å³, has a moment of 2.33 μB, and has 5 O at 1.95 to 2.07 Å. On Ba it would change the volume by +0.4 Å³, ends 1.43 Å off the site, has a moment of 2.99 μB, and has 4 O at 2.03 Å. On O1 it would change the volume by +8.0 Å³, ends 1.37 Å off the site, has a moment of 2.56 μB, and has 4 O at 2.22 Å and 4 Nb at 2.61 Å. On O2 it would change the volume by +10.7 Å³, ends 2.08 Å off the site, has a moment of 2.80 μB, and has 3 O at 1.96 to 2.00 Å.", "No site between the atoms was calculated. Each cell was relaxed again after the Cr had been pushed 0.3 Å off its place, so that no symmetry could hold it. That lowered the cell's energy by 0.73 eV for the lone Cr on Ba, 4.06 eV for the lone Cr on O1 and 1.81 eV for the lone Cr on O2, and the results above are for those forms. A lower form may still have been missed. Zero-point motion and the entropy of vibrations are left out."]}, "run_times": {"this_property": ["Choice of a supercell: 3 s on 16 vCPUs (AMD EPYC).", "r²SCAN single point, 21 runs: from 27 s (11 atoms, 960 k-points) to 9.5 min (66 atoms, 160 k-points, spin-polarised) on 16 vCPUs (AMD EPYC), summing to 59 min.", "r²SCAN relaxation in a fixed cell, 29 runs (66 atoms, 3×3×3 k-mesh): from 29 s (5 steps) to 17 min (spin-polarised, 27 steps) on 16 vCPUs (AMD EPYC), summing to 66 min.", "Together these used 33 vCPU-hours.", "Its runs, timed or not, include those on the perfect crystal, but not any shared ones behind its elements' energies and its competing phases."]}}